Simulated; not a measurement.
{"formula": "GaCr5Se8", "space_group": "C2/m", "property": "Bader charges", "method": {"name": "r²SCAN, with Bader's analysis of the density", "program": "our DFT code", "known_error": "In our tests on over 100 crystals, our DFT code's and VASP's mean charges of an element differed by 0.01 e in the median, and by about 0.3 e at most, in perchlorates, where our DFT code's match a calculation with all the electrons."}, "notes": ["Sites are numbered by element in the order of the structure's list, and are given only where an element's atoms differ by 0.05 e or more.", "A Bader charge is not an oxidation state: in a salt it's usually smaller, and in an alloy it also counts how the atoms share the space.", "Our own script averages the atoms' charges, and gives any maximum of the density on a bond between two like atoms of a non-metal or metalloid to those atoms.", "The remaining notes are on the crystal's structure and ground state.", "r²SCAN can choose the wrong magnetic order, or give one to a crystal that really has none."], "caution": "The crystal's structure or ground state is in some doubt; see the notes after the results.", "values": {"mean_charges_e": {"Ga": 0.65, "Cr": 1.25, "Se": -0.86}, "charges_of_unlike_sites_e": {"Se1": -0.86, "Se2": -0.95, "Se3": -0.79, "Se4": -0.85}, "mean_basin_volumes_Å3": {"Ga": 27.2, "Cr": 10.6, "Se": 27.5}}, "structure": {"cell": {"a": 19.004, "b": 3.655, "c": 8.99, "beta": 105.99}, "sites": [["Ga", "2a", 0, 0, 0], ["Cr", "2d", 0, 0.5, 0.5], ["Cr", "4i", 0.1564, 0, 0.4683], ["Cr", "4i", 0.2043, 0, 0.8341], ["Se", "4i", 0.0769, 0, 0.6493], ["Se", "4i", 0.2628, 0, 0.3461], ["Se", "4i", 0.3305, 0, 0.0107], ["Se", "4i", 0.42, 0, 0.6868]], "relaxed_in": "r²SCAN", "starting_structure": "a guess, made by putting other elements into another crystal's structure, and relaxing or resizing it with learned potentials"}, "ground_state": {"method": "r²SCAN", "program": "our DFT code", "energy_above_hull_meV_per_atom": 69, "magnetic_order": "ferromagnetic"}, "notes_on_the_results": {"notes": ["The remaining notes are on the crystal's structure and ground state.", "Another structure of this formula, one from Alexandria in space group F-43m, lies 63 meV per atom below the crystal.", "The gap depends on the magnetic order: on the k-points of the final runs in r²SCAN, an order with opposed spins at +5.5 meV per Cr has a gap about 0.3 eV wider than the given order's.", "Without a U, the gap in r²SCAN of a compound with moments on an open d shell can be several times too narrow."]}, "run_times": {"this_property": ["Our DFT code, r²SCAN single point with Bader charges (14 atoms, 150 k-points, spin-polarised): 56 s on 16 vCPUs (Intel Xeon)."]}}